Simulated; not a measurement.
{"formula": "NaCrSnF6", "space_group": "P-31c", "property": "refractive index and optical absorption", "method": {"name": "r²SCAN+U by independent particles, moved to HSE06's gap, without excitons, local fields, phonons or spin–orbit coupling", "program": "dft", "known_error": "We have no test on magnets, and in our tests on 54 other crystals with direct gaps over 1.2 eV, it missed the refractive index measured below the gap by 3% on average."}, "notes": ["In a magnet one shift for all transitions is crude, and those within an ion's own shell, which colour many such crystals, are missing.", "The onsets share the error of HSE06's gap. In our tests on 44 magnetic insulators of 3d metals, HSE06 missed the measured gap, mostly an edge of absorption, by 0.7 eV on average, and was usually too wide.", "The remaining notes are on the crystal's structure and ground state.", "In our tests on five chlorides and bromides, the gap in r²SCAN with a U was up to 1.5 eV too narrow. We have tested no fluoride, whose gap may be several eV too narrow.", "r²SCAN+U can choose the wrong magnetic order, or give one to a crystal that really has none."], "caution": "The crystal's structure or ground state is in some doubt; see the notes after the results.", "structure": {"cell": {"a": 5.531, "c": 9.787}, "sites": [["Na", "2c", "1/3", "2/3", 0.25], ["Cr", "2d", "2/3", "1/3", 0.25], ["Sn", "2b", 0, 0, 0], ["F", "12i", 0.046, 0.3807, 0.6393]], "relaxed_in": "r²SCAN+U (U = 1 eV on Cr)", "starting_structure": "a calculated one from the Alexandria database"}, "values": {"refractive_index_at_long_wavelengths": 1.64, "electronic_permittivity": 2.7, "refractive_index_at_589_nm": 1.67, "refractive_index_at_589_nm_by_polarisation": {"across c": 1.67, "along c": 1.68}, "birefringence_at_long_wavelengths": 0.003, "birefringence_at_589_nm": 0.006, "abbe_number": 28, "onset_of_direct_absorption_at_1_per_μm_eV": 4.55, "onset_above_band_gap_eV": 0.14, "onset_of_direct_absorption_at_10_per_μm_eV": 4.74, "direct_absorption_at_589_nm_per_μm": 0, "efficiency_of_an_ideal_solar_cell_0.5_μm_thick_by_direct_absorption_percent": 0.0}, "ground_state": {"method": "r²SCAN+U", "program": "dft", "energy_above_hull_meV_per_atom": 40, "magnetic_order": "ferromagnetic", "kind_of_order_is_decided_in_this_method": false}, "notes_on_the_results": {"notes": ["Every transition is moved up by 1.22 eV, which makes the least direct gap 4.55 eV, as in HSE06. The band gap in HSE06 is 4.41 eV, and without phonons nothing is absorbed between the two.", "The transition across r²SCAN+U's least direct gap, at M, is weak: its Kane energy 2|p|²/m is 0.03 eV, as a mean over polarisations (0.04 across c and 0.00 along c). The first transition at that point whose mean Kane energy is 1 eV or more lies 1.29 eV higher.", "The polarisations' onsets lie close together: their spread, from where one reaches 1 per μm to where all do, is 0.04 eV.", "Up to 12 eV, the mean ε₂, smoothed by 0.1 eV, has 5 peaks, of which the lowest in energy and the most prominent are 1.1 at 5.0 eV, 3.1 at 6.2 eV, 2.9 at 7.6 eV and 3.5 at 9.5 eV.", "The remaining notes are on the crystal's structure and ground state.", "The magnetic order is undecided, since the lowest states are too close to rank with confidence.", "The gap depends on the order: in r²SCAN+U and on the same k-points, another state, with opposed spins and no net moment, has a gap that is 0.34 eV wider."]}, "run_times": {"this_property": ["HSE06 single point with band energies (18 atoms, 32 k-points, bands at 2 k-points, spin-polarised): 60 s on 16 vCPUs (Intel Xeon).", "r²SCAN+U single point with independent-particle optics (18 atoms, 196 k-points, 148 bands, k·p interpolation between the k-points, spin-polarised): 21 s on 16 vCPUs (AMD EPYC).", "r²SCAN+U single point with independent-particle optics (18 atoms, 196 k-points, 1 k-point for the optics, 39 empty bands, spin-polarised): 54 s on 16 vCPUs (Intel Xeon).", "Together these used 36 vCPU-minutes."]}}